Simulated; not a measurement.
{"subject": "Diffusion of one Ir adatom at an A step (with a square microfacet) of Rh(111)", "series": ["Adatoms at an A step (with a square microfacet) of Rh(111), in which the adatom changes", "Ir adatoms at an A step (with a square microfacet) of metals' close-packed faces, in which the substrate's metal changes"], "substrate": "The cell has Rh₈₀ and one adatom, in 10.69 × 11.02 Å at 90°, and is 24.1 Å high. It was cut from the fcc crystal (a = 3.780 Å in PBEsol), with close-packed rows along x, and its lowest 40 atoms are held. The slab is the vicinal (3 2 2) face, whose straight steps have no kinks and lie only four or five rows apart. The clean slab was relaxed in each semilocal method, also from one random shake, which found nothing lower by over 0.02 eV. No other reconstruction was tried, whatever the real face does.", "method": {"PBEsol": "Plane-wave PAW in the DFT code, with a cutoff of 420 eV (the middle of a smooth one), 3 × 3 k-points centred on Γ, Gaussian smearing of 0.15 eV extrapolated to zero, and a dipole correction. Sites and saddles were run without spin, unless a test of each found a lower magnetic state. Each site and saddle is converged to 0.03 eV/Å on DFT's own forces, and each saddle's DFT curvature along its path is negative or nearly zero, unless a doubt says otherwise. Forces had an SCF tolerance of 1e-6 eV an atom, which is looser than the default. Each energy had the default, and the program's search for lower electronic states. In a magnetic slab that search keeps the order of the slab's moments.", "r²SCAN+rVV10": "Converged in the same way at its own lattice constant (+0.2%), with a cutoff of 570 eV. Its points began at PBEsol's, and it had no search of its own for other sites or paths.", "RPBE": "Converged in the same way at its own lattice constant (+1.9%), with a cutoff of 420 eV. Its points began at PBEsol's, and it had no search of its own for other sites or paths.", "search": "The learned potential PET-MAD-S v1.6.0, corrected to this case's 34 PBEsol points, proposed the structures. From 18 unlike places it found 7 sites and traced 4 paths between sites, and 5 exchanges with one surface atom, of which DFT followed the lowest if it came within about 0.6 eV of the hops. Every energy here is DFT's, but which sites a saddle joins, and the stability of each point in other directions, rest on that corrected potential.", "left_out": "The energies have no zero-point or thermal part, and no spin–orbit coupling. The cell is neutral, and the surface has no defects but those named."}, "known_errors": ["Against 5 measured barriers along steps, r²SCAN+rVV10's median error is 35% (0.27 eV), and against 10 measured Ehrlich–Schwoebel barriers it is 0.15 eV (120% of their mean size), with 0.68 eV the worst. PBEsol's are 39% and 136%, and RPBE's 30% and 98%. Always guessing the median measured value would err by 18% and 0.05 eV (44%), so both miss our marks. It was noticed afterwards that one measured descent probably counts from a trap at the step's brink. Counted so, r²SCAN+rVV10's median error falls to 0.10 eV (85%), which still misses. Real steps have kinks, at which descent can be easier. On flat faces, mostly of metals, r²SCAN+rVV10's barriers have a median error of 26% against 87 measurements, which misses our mark of 20%.", "Against 26 measured adsorption energies of metal atoms, nearly all on metals, r²SCAN+rVV10's median error is 26% (0.53 eV; always guessing the measured median gives 15%), and it binds too strongly in 21. That misses our mark of 10%.", "A harder search from other starts, begun on another potential, was made for 7 random cases of this sort (1 slower one had not ended, and may do worse). It changed none of 27 barriers by over 0.03 eV, and 1 more had a value in only one of the searches. Rearranged structures are only met by chance, and it met one over 0.1 eV below the usual search's lowest in none of those cases.", "In 4 random cases at steps, one more layer with a finer k-mesh and more vacuum changed barriers by a mean of 0.02 eV (4% of their mean size) and at most 0.05 eV, and adsorption energies by a mean of 0.01 eV (1% or less of their mean size) and at most 0.01 eV. It changed one case's Ehrlich–Schwoebel barriers by more, from +0.09 to -0.06 eV by a hop, and from -0.07 to -0.16 by exchange. Wider terraces weren't tried. "], "meanings": "An adsorption energy is from the clean slab and the free atom, and is negative where the atom binds. The terrace's hop runs along the step, between the first and second rows behind the edge's own. A barrier for descending counts from the lowest site at the brink, or from the terrace's if the brink has none. An Ehrlich–Schwoebel barrier is the descent's saddle less that of the terrace's hop. In an exchange the adatom takes the place of an atom of the edge, and pushes it out to the step's foot. Exchange on the terrace and along the foot isn't covered, though on some (100) faces it is the terrace's easier move.", "doubts": ["Some of these results are doubtful; see the notes after them."], "energies_eV": {"barrier for hopping on the terrace": {"PBEsol": 0.258, "r²SCAN+rVV10": 0.233, "RPBE": 0.235}, "barrier for hopping along the step's foot": {"PBEsol": 0.953, "r²SCAN+rVV10": 0.901, "RPBE": 0.848}, "barrier for descending by a hop": {"PBEsol": 0.774, "r²SCAN+rVV10": 0.671, "RPBE": 0.615}, "Ehrlich–Schwoebel barrier, by a hop": {"PBEsol": 0.422, "r²SCAN+rVV10": 0.416, "RPBE": 0.303}, "barrier for descending by exchange": {"PBEsol": 0.204, "r²SCAN+rVV10": 0.16, "RPBE": 0.19}, "Ehrlich–Schwoebel barrier, by exchange": {"PBEsol": -0.148, "r²SCAN+rVV10": -0.095, "RPBE": -0.122}, "energy at the step's foot, from the terrace": {"PBEsol": -1.54, "r²SCAN+rVV10": -1.425, "RPBE": -1.224}, "adsorption energy at the step's foot": {"PBEsol": -7.468, "r²SCAN+rVV10": -6.659, "RPBE": -5.732}, "adsorption energy in the rearranged structure": {"PBEsol": -7.883}}, "agreement_between_methods": ["The barrier for hopping along the step's foot spans 0.105 eV among these 3 methods, or 12% of their mean size.", "The adsorption energy at the step's foot spans 1.736 eV among these 3 methods, or 26% of their mean size.", "Of descent by a hop and descent by exchange, descent by exchange is lower in PBEsol, r²SCAN+rVV10 and RPBE.", "They agree on the sign of each energy that more than one of them gives."], "rates_per_second": {"about": "At 25, 100, 250 and 400 °C, for crossing one copy of that saddle from the site that its barrier counts from, by transition-state theory with no tunnelling or recrossing. Every method takes PBEsol's prefactors, which treat the adatom alone, on a held slab, as a quantum harmonic oscillator. The prefactors haven't been checked against measurements, and an error of 0.1 eV in a barrier changes a rate 49-fold at 25 °C and 5.6-fold at 400 °C.", "hopping on the terrace": {"prefactor": "2.3e12, 2.3e12, 2.3e12, 2.3e12 (from vibrations of 2.8, 2.8 and 4.6 THz at the site, and 3.3 and 4.7 THz across the saddle)", "PBEsol": "9.9e7, 7.5e8, 7.4e9, 2.7e10", "r²SCAN+rVV10": "2.6e8, 1.6e9, 1.3e10, 4.1e10", "RPBE": "2.4e8, 1.5e9, 1.2e10, 4.0e10", "fastest_over_slowest": "2.6, 2.2, 1.7, 1.5"}, "hopping along the step's foot": {"prefactor": "3.6e12, 3.5e12, 3.5e12, 3.5e12 (from vibrations of 3.1, 3.2 and 4.5 THz at the site, and 2.7 and 4.7 THz across the saddle)", "PBEsol": "2.8e-4, 4.8e-1, 2.3e3, 2.6e5", "r²SCAN+rVV10": "2.1e-3, 2.4e0, 7.4e3, 6.3e5", "RPBE": "1.6e-2, 1.2e1, 2.4e4, 1.6e6", "fastest_over_slowest": "60, 26, 10, 6.1"}, "descending by a hop": {"prefactor": "1.9e12, 1.9e12, 1.9e12, 1.9e12 (from vibrations of 2.5, 2.5 and 4.8 THz at the site, and 3.3 and 4.9 THz across the saddle)", "PBEsol": "1.5e-1, 6.6e1, 6.6e4, 3.0e6", "r²SCAN+rVV10": "8.5e0, 1.6e3, 6.4e5, 1.8e7", "RPBE": "7.5e1, 9.3e3, 2.2e6, 4.7e7", "fastest_over_slowest": "4.9e2, 1.4e2, 34, 16"}, "descending by exchange": {"prefactor": "2.3e12, 2.3e12, 2.3e12, 2.3e12 (assumed to be that for hopping on the terrace, so these rates may be tenfold off or more)", "note": "The barrier is under 3 kT from 400 °C in r²SCAN+rVV10. The motion is then no longer by separate hops, and the rate is only a scale.", "PBEsol": "8.1e8, 4.0e9, 2.5e10, 6.8e10", "r²SCAN+rVV10": "4.5e9, 1.6e10, 6.5e10, 1.4e11", "RPBE": "1.4e9, 6.2e9, 3.4e10, 8.6e10", "fastest_over_slowest": "5.5, 3.9, 2.7, 2.1"}}, "sites_and_saddles_in_PBEsol": {"terrace site": {"nearest_neighbours_A": "3 Rh at 2.40", "distance_beyond_the_edge's_row_A": -2.99, "height_over_the_edge's_row_A": 1.8, "most_displaced_atom_of_the_slab": "Rh, by 0.18 Å", "adatom's_Bader_charge_e": -0.13, "adatom's_Hirshfeld_moment_muB": 0.0, "change_in_the_work_function_eV": -0.27, "atoms_around_the_adatom_A": "Ir 0.00 0.00 0.00; Rh 0.00 1.33 -1.99; Rh -1.46 -1.17 -1.50; Rh 1.47 -1.17 -1.50; Rh 0.00 -3.32 -1.16; Rh -2.68 1.17 -2.00; Rh 2.68 1.17 -2.00; Rh 0.00 -0.75 -3.80"}, "saddle on the terrace": {"energy_over_the_terrace_site_eV": 0.258, "nearest_neighbours_A": "2 Rh at 2.36, 1 Rh at 2.79", "distance_beyond_the_edge's_row_A": -3.39, "height_over_the_edge's_row_A": 1.87, "most_displaced_atom_of_the_slab": "Rh, by 0.22 Å", "adatom's_Bader_charge_e": -0.14, "adatom's_Hirshfeld_moment_muB": 0.0, "change_in_the_work_function_eV": -0.25, "adatom's_rough_share_of_the_motion_along_the_path": 0.92, "atoms_around_the_adatom_A": "Ir 0.00 0.00 0.00; Rh -0.74 -1.65 -1.51; Rh 0.79 0.91 -2.03; Rh -1.89 0.74 -1.90; Rh 2.01 -1.44 -1.49; Rh -3.33 -1.50 -1.56; Rh 0.73 -3.74 -1.16; Rh -0.62 3.08 -2.47; Rh 3.43 0.78 -2.01; Rh 0.72 -1.16 -3.81"}, "site at the brink": {"energy_over_the_terrace_site_eV": -0.094, "nearest_neighbours_A": "2 Rh at 2.41, 1 Rh at 2.43", "distance_beyond_the_edge's_row_A": -0.66, "height_over_the_edge's_row_A": 1.84, "most_displaced_atom_of_the_slab": "Rh, by 0.11 Å", "adatom's_Bader_charge_e": -0.16, "adatom's_Hirshfeld_moment_muB": 0.0, "change_in_the_work_function_eV": -0.24, "atoms_around_the_adatom_A": "Ir 0.00 0.00 0.00; Rh -1.41 -1.09 -1.63; Rh 1.41 -1.09 -1.63; Rh 0.00 1.29 -2.06; Rh -2.69 1.20 -2.07; Rh 2.69 1.20 -2.07; Rh 0.00 -0.78 -3.88"}, "saddle of the descent by a hop": {"energy_over_the_terrace_site_eV": 0.68, "nearest_neighbours_A": "2 Rh at 2.32", "distance_beyond_the_edge's_row_A": 0.83, "height_over_the_edge's_row_A": 1.7, "most_displaced_atom_of_the_slab": "Rh, by 0.15 Å", "adatom's_Bader_charge_e": -0.15, "adatom's_Hirshfeld_moment_muB": 0.0, "change_in_the_work_function_eV": -0.14, "adatom's_rough_share_of_the_motion_along_the_path": 0.97, "atoms_around_the_adatom_A": "Ir 0.00 0.00 0.00; Rh 1.46 0.45 -1.74; Rh -1.46 0.45 -1.74; Rh 0.00 2.67 -2.21; Rh -1.34 -1.54 -3.48; Rh 1.34 -1.54 -3.48; Rh 0.00 0.70 -4.02"}, "saddle of the descent by exchange": {"energy_over_the_terrace_site_eV": 0.11, "nearest_neighbours_A": "1 Rh at 2.34, 1 Rh at 2.40, 1 Rh at 2.51, 1 Rh at 2.75", "distance_beyond_the_edge's_row_A": -0.59, "height_over_the_edge's_row_A": 1.39, "most_displaced_atom_of_the_slab": "Rh, by 1.05 Å, with its neighbours 1 Ir at 2.34, 2 Rh at 2.40, 1 Rh at 2.62 Å", "adatom's_Bader_charge_e": -0.16, "adatom's_Hirshfeld_moment_muB": 0.0, "change_in_the_work_function_eV": -0.04, "adatom's_rough_share_of_the_motion_along_the_path": 0.38, "atoms_around_the_adatom_A": "Ir 0.00 0.00 0.00; Rh -1.17 -1.68 -1.12; Rh 0.81 1.50 -1.68; Rh 2.05 -0.81 -1.19; Rh -1.84 1.32 -1.56; Rh 0.78 -0.62 -3.43; Rh -3.41 -0.82 -1.19; Rh -1.87 -0.63 -3.41; Rh 3.47 1.38 -1.66"}, "site at the step's foot": {"energy_over_the_terrace_site_eV": -1.54, "nearest_neighbours_A": "2 Rh at 2.48, 2 Rh at 2.55, 1 Rh at 2.61", "distance_beyond_the_edge's_row_A": 2.22, "height_over_the_edge's_row_A": -0.06, "most_displaced_atom_of_the_slab": "Rh, by 0.10 Å", "adatom's_Bader_charge_e": -0.13, "adatom's_Hirshfeld_moment_muB": 0.0, "change_in_the_work_function_eV": -0.02, "atoms_around_the_adatom_A": "Ir 0.00 0.00 0.00; Rh 1.39 0.15 -2.06; Rh -1.39 0.15 -2.06; Rh 1.36 2.13 -0.34; Rh -1.36 2.13 -0.34; Rh 0.00 -2.08 -1.58; Rh 0.00 2.44 -2.58; Rh 2.69 -2.11 -1.66; Rh -2.69 -2.11 -1.66"}, "saddle along the step's foot": {"energy_over_the_terrace_site_eV": -0.587, "nearest_neighbours_A": "1 Rh at 2.38, 1 Rh at 2.53, 1 Rh at 2.56, 1 Rh at 2.67", "distance_beyond_the_edge's_row_A": 2.74, "height_over_the_edge's_row_A": -0.16, "most_displaced_atom_of_the_slab": "Rh, by 0.21 Å", "adatom's_Bader_charge_e": -0.13, "adatom's_Hirshfeld_moment_muB": 0.0, "change_in_the_work_function_eV": -0.04, "adatom's_rough_share_of_the_motion_along_the_path": 0.93, "atoms_around_the_adatom_A": "Ir 0.00 0.00 0.00; Rh -0.22 0.73 -2.25; Rh 1.16 -1.58 -1.60; Rh -0.20 2.53 -0.38; Rh -1.52 -1.54 -1.56; Rh 2.47 0.68 -2.04; Rh -2.90 0.68 -2.07; Rh 2.48 2.68 -0.37; Rh -2.89 2.68 -0.38; Rh -0.21 -3.89 -1.21; Rh 1.14 2.96 -2.59; Rh -0.21 -1.26 -3.96"}, "rearranged structure": {"energy_over_the_terrace_site_eV": -1.955, "nearest_neighbours_A": "1 Rh at 2.56, 2 Rh at 2.59, 1 Rh at 2.60, 2 Rh at 2.62, 1 Rh at 2.65, 1 Rh at 2.67", "distance_beyond_the_edge's_row_A": 0.03, "height_over_the_edge's_row_A": -0.02, "most_displaced_atom_of_the_slab": "Rh, by 2.58 Å, with its neighbours 1 Rh at 2.50, 1 Rh at 2.53, 1 Ir at 2.56, 1 Rh at 2.60, 1 Rh at 2.67 Å", "adatom's_Bader_charge_e": -0.17, "adatom's_Hirshfeld_moment_muB": 0.0, "change_in_the_work_function_eV": -0.07, "atoms_around_the_adatom_A": "Ir 0.00 0.00 0.00; Rh 1.30 -2.16 0.45; Rh -1.35 0.28 -2.19; Rh 1.34 0.28 -2.20; Rh -0.04 -2.00 -1.66; Rh -1.33 2.23 -0.38; Rh 1.33 2.23 -0.38; Rh -2.65 0.02 0.02; Rh 2.67 0.01 0.04; Rh 0.00 2.57 -2.65; Rh -2.69 -2.01 -1.66; Rh 2.70 -2.01 -1.65"}}, "clean_surface": {"work_function_eV": {"PBEsol": 5.1, "r²SCAN+rVV10": 5.03, "RPBE": 4.79}, "largest_Hirshfeld_moment_of_an_atom_muB": {"PBEsol": 0.0, "r²SCAN+rVV10": 0.74, "RPBE": 0.0}}, "free_atom": {"moment_muB": {"PBEsol": 3.0, "r²SCAN+rVV10": 3.0, "RPBE": 3.0}}, "notes_on_the_results": {"doubts": ["The search met a structure in which the atom has gone beneath the surface, or displaced or reacted with its atoms, and which is 0.41 eV lower in PBEsol. So any barriers are those of a metastable adatom. In PBEsol that structure is the exchange's end.", "The clean slab is magnetic in r²SCAN+rVV10 (up to 0.74 μB on an atom), but not in PBEsol and RPBE. That magnetism may be an error of the functional, which its values then carry."]}, "run_times": ["r²SCAN+rVV10 relaxation of a bulk metal in the DFT code (1 atoms): 9 s on 8 vCPUs (AMD EPYC).", "r²SCAN+rVV10 relaxation of a clean slab (80 atoms): 2,381 s on 16 vCPUs (AMD EPYC).", "PBEsol relaxation of a bulk metal in the DFT code (1 atoms): 8 s on 8 vCPUs (AMD EPYC).", "PBEsol relaxation of a clean slab, 2 runs (80 atoms): 177 to 420 s each on 16 vCPUs (AMD EPYC).", "search for sites and paths on the learned potential PET-MAD-S v1.6.0 (81 atoms): 462 s on 8 vCPUs (AMD EPYC).", "PBEsol single points that steer the search in the DFT code, 9 runs (81 atoms): 98 to 595 s each on 16 vCPUs (AMD EPYC, Intel Xeon, Intel Xeon 6975P-C).", "search for sites and paths on the learned potential PET-MAD-S v1.6.0, corrected to the DFT points so far, 3 runs (81 atoms): 494 to 742 s each on 8 vCPUs (AMD EPYC).", "PBEsol points that settle a minimum, and its search for lower states, in the DFT code, 4 runs (81 atoms): 401 to 1,080 s each on 16 vCPUs (AMD EPYC 9755, Intel Xeon, Intel Xeon 6975P-C).", "PBEsol points that settle a saddle, and its search for lower states, in the DFT code, 4 runs (81 atoms): 553 to 1,966 s each on 16 vCPUs (AMD EPYC, AMD EPYC 9755, Intel Xeon).", "PBEsol single point of a clean slab, with the search for lower states, in the DFT code (80 atoms): 501 s on 16 vCPUs (AMD EPYC).", "PBEsol states of a free atom in the DFT code (1 atoms): 30 s on 8 vCPUs (AMD EPYC).", "PBEsol single points for the adatom's vibrations in the DFT code, 6 runs (81 atoms): 202 to 738 s each on 16 vCPUs (AMD EPYC, Intel Xeon).", "r²SCAN+rVV10 single point of a clean slab, with the search for lower states, in the DFT code (80 atoms): 1,164 s on 16 vCPUs (Intel Xeon).", "r²SCAN+rVV10 states of a free atom in the DFT code (1 atoms): 242 s on 8 vCPUs (AMD EPYC).", "r²SCAN+rVV10 points that settle a minimum, and its search for lower states, in the DFT code, 3 runs (81 atoms): 2,184 to 2,681 s each on 16 vCPUs (AMD EPYC).", "r²SCAN+rVV10 points that settle a saddle, and its search for lower states, in the DFT code, 4 runs (81 atoms): 2,053 to 3,564 s each on 16 vCPUs (AMD EPYC, Intel Xeon, Intel Xeon 6975P-C).", "RPBE relaxation of a bulk metal in the DFT code (1 atoms): 8 s on 8 vCPUs (AMD EPYC).", "RPBE relaxation of a clean slab, 2 runs (80 atoms): 194 to 525 s each on 16 vCPUs (AMD EPYC).", "RPBE single point of a clean slab, with the search for lower states, in the DFT code (80 atoms): 476 s on 16 vCPUs (AMD EPYC).", "RPBE states of a free atom in the DFT code (1 atoms): 49 s on 8 vCPUs (AMD EPYC).", "RPBE points that settle a minimum, and its search for lower states, in the DFT code, 3 runs (81 atoms): 511 to 890 s each on 16 vCPUs (AMD EPYC 9R45, Intel Xeon).", "RPBE points that settle a saddle, and its search for lower states, in the DFT code, 4 runs (81 atoms): 908 to 1,782 s each on 16 vCPUs (AMD EPYC, Intel Xeon, Intel Xeon 6975P-C)."]}